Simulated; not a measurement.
{"formula": "C15H17CuN5O", "space_group": "P2_1", "property": "refractive index and optical absorption", "method": {"name": "r²SCAN+rVV10 by independent particles, moved to HSE06's gap, without excitons, local fields, phonons or spin–orbit coupling", "program": "dft", "known_error": "We have no test on magnets, and in our tests on 54 other crystals with direct gaps over 1.2 eV, it missed the refractive index measured below the gap by 3% on average."}, "notes": ["In a magnet one shift for all transitions is crude, and those within an ion's own shell, which colour many such crystals, are missing. Local fields would lower the index and the absorption most for light polarised perpendicular to its chains.", "The onsets share the error of HSE06's gap. In our tests on nine magnetic oxides of copper, HSE06's gap was always wider than the measured one, by 1.4 eV on average.", "Coordinates of k are in the reciprocal axes of the conventional cell.", "The remaining notes are on the crystal's structure and ground state.", "r²SCAN makes azides too stable beside N₂. So an azide can seem stable though the real one would release energy by giving off N₂.", "r²SCAN binds monovalent Cu in oxides too weakly against divalent Cu and the metal, by about 0.1 eV for each Cu atom in our test against measurement. So it makes Cu₂O unstable against CuO and Cu, though the real one is stable.", "Without a U, the gap in r²SCAN+rVV10 of a compound with moments on an open d shell can be several times too narrow.", "r²SCAN+rVV10 can choose the wrong magnetic order, or give one to a crystal that really has none."], "caution": "The crystal's structure or ground state is in some doubt; see the notes after the results.", "values": {"refractive_index_at_long_wavelengths": 1.88, "electronic_permittivity": 3.54, "refractive_index_at_589_nm": 1.97, "refractive_index_at_589_nm_by_polarisation": {"at 14° from c": 1.78, "along b": 1.99, "at 29° from a": 2.13}, "birefringence_at_long_wavelengths": 0.293, "birefringence_at_589_nm": 0.35, "abbe_number": 11, "onset_of_direct_absorption_at_1_per_μm_eV": 2.92, "onset_above_band_gap_eV": 0.09, "onset_of_direct_absorption_at_10_per_μm_eV": 3.55, "direct_absorption_at_589_nm_per_μm": 0, "efficiency_of_an_ideal_solar_cell_0.5_μm_thick_by_direct_absorption_percent": 5.3}, "structure": {"cell": {"a": 7.95, "b": 6.79, "c": 13.326, "beta": 104.56}, "sites": [["Cu", "2a", 0.0817, -0.0028, 0.3428], ["C", "2a", 0.0472, 0.3439, 0.2204], ["C", "2a", 0.1515, 0.3981, 0.3286], ["C", "2a", 0.148, 0.9731, 0.0404], ["C", "2a", 0.2004, 0.6342, 0.8226], ["C", "2a", 0.2344, 0.299, 0.7555], ["C", "2a", 0.2238, 0.8149, 0.0991], ["C", "2a", 0.2543, 0.127, 0.0221], ["C", "2a", 0.3053, 0.4659, 0.8167], ["C", "2a", 0.3164, 0.2604, 0.4906], ["C", "2a", 0.3464, 0.1351, 0.7516], ["C", "2a", 0.4005, 0.1832, 0.3342], ["C", "2a", 0.4046, 0.8073, 0.1423], ["C", "2a", 0.4311, 0.1258, 0.066], ["C", "2a", 0.4874, 0.4686, 0.8703], ["C", "2a", 0.4814, 0.6407, 0.2004], ["O", "2a", 0.0752, 0.2815, 0.7032], ["N", "2a", 0.0406, 0.6588, 0.7715], ["N", "2a", 0.1124, 0.6345, 0.5584], ["N", "2a", 0.1673, 0.7345, 0.5036], ["N", "2a", 0.2315, 0.8332, 0.4494], ["N", "2a", 0.2527, 0.2258, 0.3786], ["H", "2a", 0.0451, 0.9616, 0.8108], ["H", "2a", 0.0086, 0.9793, 0.009], ["H", "2a", 0.0624, 0.4379, 0.3755], ["H", "2a", 0.1317, 0.3231, 0.1676], ["H", "2a", 0.1449, 0.6937, 0.1147], ["H", "2a", 0.2068, 0.2768, 0.5251], ["H", "2a", 0.198, 0.2498, 0.9729], ["H", "2a", 0.2606, 0.7554, 0.8726], ["H", "2a", 0.2368, 0.5247, 0.328], ["H", "2a", 0.2877, 0.0091, 0.7057], ["H", "2a", 0.3564, 0.1699, 0.2503], ["H", "2a", 0.3962, 0.1363, 0.5257], ["H", "2a", 0.3956, 0.3943, 0.5037], ["H", "2a", 0.3985, 0.5162, 0.2057], ["H", "2a", 0.4595, 0.044, 0.3653], ["H", "2a", 0.4986, 0.3, 0.3545], ["H", "2a", 0.4942, 0.7501, 0.9496]], "relaxed_in": "r²SCAN+rVV10", "starting_structure": "a measured one from the Crystallography Open Database"}, "ground_state": {"method": "r²SCAN+rVV10", "program": "dft", "energy_above_hull_meV_per_atom": 235, "magnetic_order": "ferromagnetic", "kind_of_order_is_decided_in_this_method": false}, "notes_on_the_results": {"notes": ["Every transition is moved up by 1.09 eV, which makes the least direct gap 2.87 eV, as in HSE06. The band gap in HSE06 is 2.83 eV, and without a phonon or the flip of a spin nothing is absorbed between the two.", "The transition across r²SCAN+rVV10's least direct gap, at the zone-boundary point k = (0.5, 0, −0.5), is weak: its Kane energy 2|p|²/m is 0.09 eV, as a mean over polarisations. That is summed over the 2 transitions within about 0.03 eV of the lowest. The first transition at that point whose mean Kane energy is 1 eV or more lies 1.57 eV higher.", "Some polarisation reaches 1 per μm at 2.88 eV, and at 3.03 eV all of them do, a spread of 0.15 eV. The first polarisation lies at 34° from c and the last at 31° from c, 65° apart.", "Up to 10 eV, the mean ε₂, smoothed by 0.1 eV, has 6 peaks, of which the lowest in energy and the most prominent are 2.2 at 3.7 eV, 5.3 at 4.6 eV, 3.3 at 5.1 eV and 2.9 at 6.0 eV.", "Sunlight (AM1.5G) offers 2.9 mA/cm² above the band gap of 2.83 eV, of which a film 500 nm thick on a mirror, with no reflection at its front, absorbs 2.3. With only the radiative loss of a perfect absorber with that gap, a film's efficiency would be 5.3%.", "The remaining notes are on the crystal's structure and ground state.", "Its volume ends 7% smaller than in the measured structure from which it began. The calculation leaves out thermal and zero-point expansion.", "The magnetic order is undecided, since the lowest states are too close to rank with confidence."]}, "run_times": {"this_property": ["HSE06 single point with band energies (78 atoms, 12 k-points, bands at 7 k-points, spin-polarised): 1.8 min on 32 vCPUs (AMD EPYC).", "r²SCAN+rVV10 single point with independent-particle optics (78 atoms, 60 k-points, 30-point k-mesh for the optics, 305 bands, k·p interpolation between the k-points, spin-polarised): 3.6 min on 16 vCPUs (AMD EPYC).", "r²SCAN+rVV10 single point with independent-particle optics (78 atoms, 60 k-points, 1 k-point for the optics, 99 empty bands, spin-polarised): 3.0 min on 16 vCPUs (AMD EPYC).", "Together these used 2.7 vCPU-hours."]}}